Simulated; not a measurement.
{"formula": "EuVO4", "space_group": "I4_1/amd", "property": "an insulator's band gap by Slater's half-occupation idea, a semilocal stand-in for GW", "method": {"name": "the DFT-1/2 method, starting from the crystal as relaxed in r²SCAN", "program": "VASP 6.6.1; Quantum ESPRESSO 7.5 for the free atoms' tabulated potentials", "in_general": "Ferreira, Marques and Teles's method (2008) adds to PBEsol the change in an atom's potential on losing half an electron, cut off to give the widest gap. It is self-consistent, without spin–orbit coupling. Against Tran and Blaha's measured gaps (2017), ours average 0.3 eV too wide for 32 semiconductors (at worst 1.0), and too narrow for five wide-gap oxides (0.5), seven wide-gap halides (1.0), and copper(I) oxide and halides (0.9). Quantum ESPRESSO's atomic code gives that change in the potential, and VASP the levels. Our own scripts trim the change, add it to the PAW data, choose the shells and radii, and find the band edges.", "caveats": ["The method is poor for magnets. In our tests the gaps of Fe₂O₃, MnO and NiO lay 0.6, 1.6 and 3.3 eV under the measured ones, Cr₂O₃'s wasn't widened, and CoO's and EuO's stayed closed. Both spins have the same correction here, but Doumont, Tran and Blaha (2019) did little better on the first five with one that depends on the spin. It can also err the other way: ferromagnetic GdN got a least direct gap of 1.9 eV, for a measured optical gap of 0.9 (Trodahl et al., 2007)."]}, "notes": ["The method is poor for magnets. In our tests the gaps of Fe₂O₃, MnO and NiO lay 0.6, 1.6 and 3.3 eV under the measured ones, Cr₂O₃'s wasn't widened, and CoO's and EuO's stayed closed. Both spins have the same correction here, but Doumont, Tran and Blaha (2019) did little better on the first five with one that depends on the spin. It can also err the other way: ferromagnetic GdN got a least direct gap of 1.9 eV, for a measured optical gap of 0.9 (Trodahl et al., 2007)."], "structure": {"origin_choice": 2, "cell": {"a": 7.247, "c": 6.36}, "sites": [["Eu", "4a", 0, 0.75, 0.125], ["V", "4b", 0, 0.25, 0.375], ["O", "16h", 0, 0.0685, 0.2036]], "relaxed_in": "r²SCAN", "starting_structure": "a calculated one from the Materials Project"}, "values": {"band_gap_in_PBEsol-1/2_in_eV": null, "excess_of_the_least_direct_gap_over_the_band_gap_in_PBEsol-1/2_in_eV": null}, "notes_on_the_results": {"notes": ["Band gap in PBEsol-1/2, by VASP, on the structure and in the magnetic order that r²SCAN gave: not settled, since it ended without a gap, and its open shell may be in other orbitals than the ground state's: it began from free atoms.", "Moments within atomic spheres in PBEsol-1/2: Eu 5.84 μB (r²SCAN has 5.93)."]}, "run_times": {"this_calculation": ["VASP, PBEsol-1/2 ground state and band-edge search, with the coarser runs that choose the correction (12 atoms, 5×5×5 k-mesh, spin-polarised): 1.8 h on 16 vCPUs (AMD EPYC)."]}}